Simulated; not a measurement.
{"formula": "TlGaSe2", "space_group": "C2/c", "property": "relaxed structure and ground state", "method": {"name": "revPBE+D3", "program": "dft", "in_general": "The crystal is relaxed with density functional theory in a plane-wave PAW code, using revPBE+D3, with spin. That is revPBE, a GGA functional, with the D3(BJ) correction for dispersion forces. DFT starts from a learned potential's guess (PET-MAD or PET-OMat) where that lies near the starting structure, and from the starting structure too where the guess goes far. A few collinear magnetic orders are tried wherever a moment survives, and the relaxation keeps the starting symmetry unless such an order lowers it. All this is at 0 K, for perfectly ordered crystals, without zero-point energy, spin–orbit coupling or a Hubbard U.", "caveats": ["Spin–orbit coupling, which is left out, may narrow this gap. In our tests on 202 insulators with thallium, pooled over methods from PBE and r²SCAN to hybrids and G₀W₀, it took 0.15 eV off the gap in the median, and up to 1.0."]}, "caution": "Some of these results are doubtful; see the notes after them.", "values": {"volume_Å3_per_atom": 28.25, "density_g_per_cm3": 6.35, "formation_energy_eV_per_atom": -0.579, "band_gap_eV": 1.48, "least_direct_gap_eV": 1.55, "magnetic_order": "none"}, "structure": {"cell": {"a": 10.819, "b": 10.832, "c": 15.48, "beta": 94.67}, "sites": [["Tl", "8f", 0.0134, 0.1527, 0.4002], ["Tl", "8f", 0.2311, 0.408, 0.1138], ["Ga", "8f", 0.1131, 0.221, 0.6623], ["Ga", "8f", 0.1359, 0.4684, 0.8369], ["Se", "4e", 0, 0.3924, 0.25], ["Se", "4e", 0, 0.9168, 0.25], ["Se", "8f", 0.0159, 0.352, 0.9335], ["Se", "8f", 0.232, 0.0987, 0.5671], ["Se", "8f", 0.2366, 0.1546, 0.2513]], "relaxed_in": "revPBE+D3", "starting_structure": "a measured one from the Crystallography Open Database", "before_relaxation": {"space_group": "C2/c", "cell": {"a": 10.779, "b": 10.776, "c": 15.663, "beta": 99.99}, "sites": [["Tl", "8f", 0.0353, 0.1891, 0.386], ["Tl", "8f", 0.2156, 0.4377, 0.1136], ["Ga", "8f", 0.1, 0.191, 0.662], ["Ga", "8f", 0.145, 0.438, 0.839], ["Se", "4e", 0, 0.426, 0.25], ["Se", "4e", 0, 0.946, 0.25], ["Se", "8f", 0.048, 0.312, 0.938], ["Se", "8f", 0.207, 0.062, 0.571], ["Se", "8f", 0.238, 0.19, 0.248]]}}, "measured": ["Measured at an unlisted temperature: a = 10.779 Å, b = 10.776 Å, c = 15.663 Å and β = 99.99° (Johnsen et al., Chemistry of Materials, 2011; COD 4000782). The relaxed volume is 0.9% larger. In the measured cell, the relaxed fractional coordinates put the farthest atom 0.55 Å from its measured place."], "notes_on_the_results": {"notes": ["Relaxed TlGaSe₂: space group C2/c, 32 atoms in the primitive cell, 28.25 Å³ per atom, 6.35 g/cm³", "Neighbours: Tl1 has 8 Se at 3.39 to 3.87 Å and 2 Tl at 3.82 and 3.85 Å. Tl2 has 8 Se at 3.39 to 4.04 Å, 2 Tl at 3.82 and 3.85 Å and 2 Ga at 3.92 and 3.98 Å. Ga1 and Ga2 have 4 Se at 2.41 to 2.43 Å [GaSe₄ tetrahedron, angles 104 to 115°]. Se1, Se2, Se4 and Se5 have 2 Ga at 2.42 to 2.43 Å (103 to 105° apart) and 4 Tl at 3.39 to 3.87 Å. Se3 has 2 Ga at 2.41 Å (104° apart) and 4 Tl at 3.39 to 4.04 Å. The shortest Ga–Ga distance is 3.80 Å.", "DFT ends in this structure from the starting structure. From a learned potential's guess it ends instead in another form, with space group C2/c and 30.90 Å³ per atom, which is 19 meV per atom lower.", "Written out, that form is {\"group\": \"C2/c\", \"cell\": {\"a\": 11.091, \"b\": 11.104, \"c\": 16.097, \"beta\": 94.01}, \"sites\": [[\"Tl\", \"8f\", 0.0182, 0.1534, 0.4042], [\"Tl\", \"8f\", 0.2326, 0.4039, 0.1054], [\"Ga\", \"8f\", 0.1154, 0.2264, 0.6684], [\"Ga\", \"8f\", 0.1328, 0.4733, 0.8331], [\"Se\", \"4e\", 0, 0.3921, 0.25], [\"Se\", \"4e\", 0, 0.909, 0.25], [\"Se\", \"8f\", 0.0088, 0.3581, 0.9241], [\"Se\", \"8f\", 0.2396, 0.108, 0.5779], [\"Se\", \"8f\", 0.2405, 0.1508, 0.248]]}", "Neighbours in that form: Tl1 has 8 Se at 3.61 to 4.10 Å and 2 Tl at 3.92 and 3.93 Å. Tl2 has 8 Se at 3.60 to 4.14 Å, 2 Tl at 3.92 and 3.93 Å and 2 Ga at 4.13 and 4.16 Å. Ga1 and Ga2 have 4 Se at 2.42 to 2.46 Å [GaSe₄ tetrahedron, angles 104 to 114°]. Se1, Se2 and Se5 have 2 Ga at 2.42 to 2.43 Å (103 to 104° apart) and 4 Tl at 3.60 to 3.67 Å. Se3 and Se4 have 2 Ga at 2.44 to 2.46 Å (105 to 108° apart) and 4 Tl at 3.61 to 4.14 Å. The shortest Ga–Ga distance is 3.79 Å.", "What follows is of the first structure, and not of that form.", "Formation energy: −0.579 eV per atom, from hcp Tl (space group P6_3/mmc), α-Ga (space group Cmce) and trigonal Se (space group P3_121).", "D3's coefficients for Tl aren't steady in this crystal. As its lengths go from 85% to 102%, their change moves D3's energy by 66 meV per atom, by the program s-dftd3. In our tests of HSE06+D3, crystals in which it moved by over 8 meV per atom typically came out 2% larger in volume than in r²SCAN+rVV10, and others 3% smaller. So this cell and its energy may be false.", "Magnetism: no moments survive from a start with parallel spins.", "Band gap (revPBE+D3): 1.48 eV, indirect, from Γ to a point near k = (0.26, 0, −0.48). At their nearest, the two edges' k-points lie 0.23 Å⁻¹ apart. The least direct gap is 1.55 eV, at a point near k = (0, 0.13, 0). Spin–orbit coupling, which is left out, may narrow this gap. In our tests on 202 insulators with thallium, pooled over methods from PBE and r²SCAN to hybrids and G₀W₀, it took 0.15 eV off the gap in the median, and up to 1.0. Here k is in the reciprocal axes of the conventional cell."], "on_the_method": {"caveats": ["D3's coefficients for Tl aren't steady in this crystal. As its lengths go from 85% to 102%, their change moves D3's energy by 66 meV per atom, by the program s-dftd3. In our tests of HSE06+D3, crystals in which it moved by over 8 meV per atom typically came out 2% larger in volume than in r²SCAN+rVV10, and others 3% smaller. So this cell and its energy may be false.", "D3's coefficients change steeply with this crystal's size, which may have given it a false cell, energy, modulus or magnetic order."]}}, "run_times": {"this_calculation": ["The learned potential PET-MAD, first guess at the structure, which DFT may not use (32 atoms): 17 s on 4 vCPUs (Intel Xeon).", "revPBE+D3 single point, 2 runs (32 atoms, 16 k-points, spin-polarised): 17 to 74 s each on 16 vCPUs.", "revPBE+D3 relaxation, 7 runs (32 atoms): from 16 s (48 k-points, 2 steps) to 2.3 min (16 k-points, 13 steps) on 16 vCPUs, summing to 6.3 min.", "revPBE+D3 single point with band energies, 3 runs (32 atoms, 16 k-points): from 18 s to 69 s (both of those: bands at 24 k-points) on 16 vCPUs, summing to 1.9 min.", "s-dftd3, D3 dispersion energies at several volumes (32 atoms): 1 s on 4 vCPUs (Intel Xeon).", "Together these used 2.6 vCPU-hours."]}}